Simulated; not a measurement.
{"formula": "KCuZrS3", "space_group": "Cmcm", "property": "point defect", "of": {"defect": "F on S's site", "site": ["S", "8f", 0, 0.379, 0.5544]}, "method": {"name": "r²SCAN supercell at one k-point, searched from several starting structures in PBEsol, corrected for its size, and set against HSE06's band edges", "program": "VASP 6.6.1, with our DFT code for the band edges and the permittivity, and pydefect 0.10.1 for the correction"}, "notes": ["Charges from +1 to −1 were calculated, in a supercell of 60 atoms whose images lie 9.8 Å apart. There, at one mean-value k-point, away from Γ, VASP relaxed eleven defect structures with PBEsol, and then, with r²SCAN, the best at each charge that the defect held. A relaxation stops, often at its first step in the second functional, once it is predicted to gain under 4 meV more in the first or 8 meV in the second, and that gain is counted. One that runs out of steps may have up to 50 meV left. The size correction (after Kumagai and Oba) uses a static permittivity of 7 to 56 by axis. Of two sites it is on the one that is lowest at a charge of +1, by 0.11 eV in PBEsol. Its other charges were started only there, and on another site its levels may differ.", "F₂ is taken as no richer than at 1000 K and 1 bar, and all else is at 0 K.", "Only the nearest neighbours are listed, so longer bonds may be left out.", "The remaining notes are on the crystal's structure and ground state.", "r²SCAN puts Cu's and Ag's filled d levels too high, so such a compound's gap is typically 0.6 to 1.1 eV too narrow, and can close."], "caution": "Some of these results are doubtful; see the notes after them.", "structure": {"cell": {"a": 3.753, "b": 14.108, "c": 9.807}, "sites": [["K", "4c", 0, 0.2557, 0.25], ["Cu", "4c", 0, 0.5342, 0.25], ["Zr", "4a", 0, 0, 0], ["S", "4c", 0, 0.9368, 0.25], ["S", "8f", 0, 0.379, 0.5544]], "relaxed_in": "r²SCAN", "starting_structure": "a calculated one from the Materials Project"}, "values": {"host_band_gap_eV": 1.49, "stable_charges": [1, 0], "further_charges_may_be_stable": true, "transition_levels": [{"charges": "+1/0", "above_valence_band_eV": null, "below_conduction_band_eV": null}], "formation_energy_with_fermi_level_at_valence_band_top_eV": {"+1": 0.04, "0": null}, "formation_energy_with_fermi_level_in_mid_gap_eV": 0.79, "growth_for_these_energies": {"favours_the_defect": "most", "chemical_potentials_from_elements_at_0_K_eV": {"F": -4.5, "S": -1.51}, "in_equilibrium_with": ["elemental Cu", "solid KZr₂S₄ (structure by analogy)", "solid K₂ZrS₂F₂ from our own calculations", "solid KZrF₅ from the Materials Project"]}, "unpaired_electrons": {"+1": 0, "0": 1}}, "ground_state": {"method": "r²SCAN", "program": "our DFT code", "energy_above_hull_meV_per_atom": 0, "magnetic_order": "none"}, "notes_on_the_results": {"notes": ["Aligned by the mean electrostatic potential, HSE06's valence-band top lies 0.52 eV below r²SCAN's, and its conduction-band bottom 0.11 eV above r²SCAN's, whose gap is 0.86 eV with the supercell's settings. Unless it is said below, a deep level stays put while those edges move, so its depth changes by that edge's shift.", "It isn't known whether the defect can turn negative.", "At a charge of +1, it has 2 Zr at 2.28 Å and 1 Cu at 2.49 Å, where S had 1 Cu at 2.28 Å and 2 Zr at 2.59 Å, and lies 0.7 Å off the site. At a charge of 0 the defect has the localised electron. 28% of its orbital is on one Zr, with 49% in all on three more Zr, up to 7.2 Å away. The first Zr's 6 bonds to S, of 2.60 Å, change by between −0.01 and +0.06 Å.", "The following capture's numbers are only for information, and aren't settled, since the energy of one of its two charges isn't. At a charge of 0 the defect can capture a hole from the valence-band top, which frees 1.22 eV. The atoms then move, by 1.6 amu^½ Å in mass-weighted distance, and give 0.26 eV to phonons, so the emission peaks at 0.95 eV. Of that relaxation, 0.16 eV is the correction for the cell's size, mostly for the ions' polarisation beyond it. The motion and its forces are only those within the cell. By the forces that set off that motion, the phonons' mean energy is 28 meV, and so the Huang–Rhys factor is 9.5. That makes the band 0.20 eV wide at half its height in the cold, and 0.29 eV at 300 K. The two states' parabolas cross 0.86 eV up, which is the classical barrier to capture without light. Any error in HSE06's gap passes into these energies.", "At a charge of −1 the extra electrons spread widely from each of the search's usual starting structures that settled in PBEsol, whose conduction band lies too low. So four distorted starting structures were relaxed again at a k-point where that band lies 0.33 eV higher. None gave a settled structure with those electrons localised in the gap. A DX centre isn't ruled out.", "At a charge of 0 the electron is loosely trapped. In our tests such ones came out up to 1.1 eV deeper than in HSE06, so that charge's energy and levels aren't settled.", "These numbers aren't settled, and are only for information. With the Fermi level at the valence-band top, the formation energy came out at 1.26 eV at a charge of 0. A localised carrier's energy is from an orbital of the distorted cell without it, and moves with its band edge from r²SCAN to HSE06. Counted from the valence-band top, the runs put the level (+1/0) at 1.22 eV."], "on_the_method": {"known_error": "Twenty donors' levels were 0.15 eV from measured ones on average, but the seven deeper than 0.1 eV were 0.4 off and the worst 1.4; formation energies were 0.5 eV off for Schottky and Frenkel pairs, nearly all in halides, and a like calculation of neutral oxygen vacancies was 0.8 eV off."}}, "run_times": {"this_property": ["Our DFT code, r²SCAN single point (12 atoms, 48 k-points): 14 s on 4 vCPUs (Intel Xeon Platinum 8375C).", "Our DFT code, HSE06 single point with band energies (12 atoms, 81 k-points, bands at 2 k-points): 2.0 min on 16 vCPUs (Intel Xeon).", "Our DFT code, r²SCAN single point with band energies (12 atoms, 80 k-points, bands at 4 k-points): 18 s on 4 vCPUs (Intel Xeon).", "Our DFT code, r²SCAN DFPT Γ-point phonons, permittivity and Born charges with their ground state (12 atoms, 120 k-points, 675-point k-mesh for the density and further k-points of its own for the field's response): 2.8 min on 16 vCPUs (AMD EPYC).", "pydefect, finite-size charge corrections, 13 runs: 3 to 4 s each on 4 vCPUs (Intel Xeon), summing to 40 s.", "Its runs, timed or not, include those on the perfect crystal, and any on an element, but not those behind its hull of competing phases."]}}